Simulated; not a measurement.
{"formula": "YPdCu", "space_group": "C2/m", "property": "orbital make-up of the electronic states", "method": {"name": "r²SCAN, with Löwdin's projections of the states", "program": "our DFT code", "known_error": "In our tests on 61 crystals, our DFT code and VASP agreed within 0.05 eV on a centre and 1 point on a share nine times in ten, but another choice of orbitals often changes a share by 10 to 60% of itself, and typically moves a centre by 0.1 eV, or by 0.3 for an early metal's d and 0.7 for a metal's p."}, "notes": ["Our DFT code projects the states on free atoms' orbitals, made orthogonal by Löwdin's method, and our own script averages over energy, so counts and shares are approximate.", "A shell's centre is the mean energy of the middle 80% of its filled states, over all its element's atoms, and its marks are the means around their 10% and 90% points. Its count includes its share of the bonds, so a formally empty shell has one too.", "Energies are from the Fermi level, and states are counted down to −12 eV, or −17 for Y 4d. A shell may have gaps between its marks, so its centre is a mean and needn't be a level. Weight in a distant band can pull a mark far out, and the centre too.", "Densities of states are of both spins, and are converged to about 5%, except beside narrow peaks and in dips. Those at the Fermi level are averaged over about 0.1 eV, so beside a steep edge they take in its tail.", "The rest of the states lies in shells that aren't named, such as most elements' outer s, or in no orbital, as between the atoms. Most metals' empty p shells aren't projected on, so their neighbours' counts and shares take in part of that weight.", "The d shell of Y is wide enough to take in part of the neighbours' states, so its weight in the filled states and at the Fermi level can be too high."], "structure": {"cell": {"a": 10.252, "b": 4.25, "c": 6.849, "beta": 131.49}, "sites": [["Y", "4i", 0.0469, 0, 0.2989], ["Pd", "4i", 0.329, 0, 0.2747], ["Cu", "4i", 0.3484, 0, 0.8977]], "relaxed_in": "r²SCAN", "starting_structure": "a calculated one from the Alexandria database"}, "values": {"filled_shells": {"Y 4d": {"electrons_per_atom": 2.0, "centre_eV": -2.6, "lower_mark_eV": -4.7, "upper_mark_eV": -0.4}, "Pd 4d": {"electrons_per_atom": 9.4, "centre_eV": -3.31, "lower_mark_eV": -4.4, "upper_mark_eV": -1.8}, "Cu 3d": {"electrons_per_atom": 9.7, "centre_eV": -3.05, "lower_mark_eV": -4.1, "upper_mark_eV": -2.0}}, "states_at_the_fermi_level_per_eV_per_atom": 0.46, "mean_states_per_eV_per_atom_in_ranges_from_the_fermi_level": {"−1.5 to 0 eV": 0.45, "−0.3 to 0 eV": 0.38, "0 to 0.3 eV": 0.63, "0 to 1.5 eV": 0.73}, "shares_at_the_fermi_level_percent": {"Y 4d": 51, "Pd 4d": 10, "Cu 3d": 5, "the rest": 35}, "states_at_the_fermi_level_per_eV_per_atom_of_its_element": {"Y 4d": 0.7, "Pd 4d": 0.14, "Cu 3d": 0.066}}, "ground_state": {"method": "r²SCAN", "program": "our DFT code", "energy_above_hull_meV_per_atom": 42, "magnetic_order": "none"}, "notes_on_the_results": {"notes": ["Within 1.5 eV of the Fermi level the density of states, per eV and atom and averaged over about 0.1 eV, is highest (0.96) at +1.25 eV. Within 1.5 eV of the Fermi level it is lowest (0.35) at −0.25 eV."]}, "run_times": {"this_property": ["Our DFT code, r²SCAN single point with density of states (6 atoms, 10×10×10 k-mesh, 18×18×18 k-mesh for the density of states): 53 s on 16 vCPUs (Intel Xeon)."]}}